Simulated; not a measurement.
{"formula": "Y2CuGa5", "space_group": "I4mm", "property": "plasma frequency and Fermi velocity", "method": {"name": "r²SCAN", "program": "The DFT code and BoltzTraP2 26.3.1", "known_error": "In our tests on 28 metals, its plasma frequencies missed the measured ones by 13% in the median and were mostly too high, most of all in the magnets Fe and FeSn, at 1.7 and 2.6 times the measured."}, "notes": ["BoltzTraP2 interpolated the bands from 126 irreducible k-points. The sums over the Fermi surface are at 300 K, without spin–orbit coupling. The plasma frequency is Drude's, unscreened. All electrons are taken to have one mean free path λ, which isn't calculated. Correlations that make electrons heavier are left out."], "values": {"plasma_frequency_eV": 3.71, "rms_fermi_velocity_1e5_m_per_s": 6.64, "resistivity_times_mean_free_path_1e-16_ohm_m2": 26.0, "lowest_plasma_frequency_eV": 3.51, "highest_plasma_frequency_eV": 3.81, "resistivity_times_mean_free_path_along_best_axis_1e-16_ohm_m2": 24.9, "resistivity_times_mean_free_path_along_worst_axis_1e-16_ohm_m2": 28.3}, "structure": {"cell": {"a": 5.924, "c": 8.696}, "sites": [["Y", "4b", 0, 0.5, 0], ["Cu", "2a", 0, 0, 0.1376], ["Ga", "2a", 0, 0, 0.4648], ["Ga", "8c", 0.2248, 0.2248, 0.7468]], "relaxed_in": "r²SCAN", "starting_structure": "a calculated one from the Alexandria database"}, "ground_state": {"method": "r²SCAN", "program": "dft", "energy_above_hull_meV_per_atom": 144, "magnetic_order": "none"}, "notes_on_the_results": {"notes": ["The plasma frequency is 3.81 eV in the ab plane and 3.51 along c, with a root mean square of 3.71. On their own k-mesh, these sums have 0.23 states per eV and atom at the Fermi level.", "The resistivity times λ is 24.9 × 10⁻¹⁶ Ω m² in the ab plane and 28.3 along c, with a harmonic mean of 26.0."]}, "run_times": {"this_property": ["r²SCAN single point with band energies, 2 runs (8 atoms, 7×7×7 k-mesh): 11 s (bands at 59 k-points) and 47 s (bands at 126 k-points) on 4 vCPUs.", "r²SCAN single point with band energies (8 atoms, 7×7×7 k-mesh, bands at 320 k-points): 27 s on 16 vCPUs (Intel Xeon).", "BoltzTraP2, band interpolation and Boltzmann transport, 2 runs (8 atoms, 5 bands): 10 s (59 irreducible k-points) and 10 s (126 irreducible k-points) on 4 vCPUs (AMD EPYC).", "Together these used 12 vCPU-minutes."]}}